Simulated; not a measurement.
{"formula": "Fe3Ir5", "space_group": "Cmmm", "property": "relaxed structure and formation energy", "method": {"name": "r²SCAN", "program": "dft", "known_error": "On magnetic metals in our tests, it missed measured formation enthalpies by 0.08 eV per atom and volumes by 2% on average. Its competing phases and elements may have used one too. Put on one zero, their energies agreed within 0.13 meV per atom in nine of ten, but about one magnetic run in fifty ended in another state."}, "notes": ["A learned potential took the relaxation's first steps, and DFT finished it. No distortion of lower symmetry was looked for, except any that an order of spins or orbitals brings, so the crystal may be unstable against one.", "The values with spin–orbit coupling rest on a further run, with no atom moved and the spins started along c. All the others leave it out.", "The hull is built from a list of measured and predicted phases of these elements, in the same method. Most of those were relaxed by a learned potential and then loosely by DFT, which in a few left the potential's cell as it was.", "In our tests the cohesive energies of 22 transition metals missed by 0.4 eV per atom on average, and a compound carries its elements' errors in proportion.", "The states at the Fermi level are averaged over about 0.1 eV.", "A label such as Fe1 counts that element's sites, in the structure's order.", "The formation energy is relative to ferromagnetic bcc Fe and fcc Ir.", "Our list of phases has no other structure of this formula, so none was compared.", "r²SCAN puts the magnetic metals Cr, Fe and Co too low in energy beside many of their compounds, so one that has been made can seem unstable, most of all where that element is among its competing phases. In our tests, the formation energies of CoSb, Co₂P, Zr₂Co, HfCo₂, FeGe, FeSi and Cr₃Si lay about 0.1 to 0.2 eV per atom above measured ones, but those of Pt's alloys with Cr or Fe (CrPt₃, FePt, FePt₃ and Fe₃Pt) lay about as far below.", "r²SCAN can give a metal moments that are too large, or that the real one lacks, and can choose the wrong order."], "structure": {"cell": {"a": 7.229, "b": 7.791, "c": 3.857}, "sites": [["Fe", "2a", 0, 0, 0], ["Fe", "4j", 0, 0.2617, 0.5], ["Ir", "2b", 0.5, 0, 0], ["Ir", "4e", 0.25, 0.25, 0], ["Ir", "4h", 0.2377, 0, 0.5]], "relaxed_in": "r²SCAN", "before_relaxation": {"source": "a calculated one from the Alexandria database", "space_group": "Cmmm", "cell": {"a": 7.506, "b": 7.635, "c": 3.797}, "sites": [["Fe", "2a", 0, 0, 0], ["Fe", "4j", 0, 0.248, 0.5], ["Ir", "2b", 0.5, 0, 0], ["Ir", "4e", 0.25, 0.25, 0], ["Ir", "4h", 0.2454, 0, 0.5]]}}, "values": {"formation_energy_eV_per_atom": -0.115, "energy_above_hull_meV_per_atom": 42, "cohesive_energy_eV_per_atom": 6.32, "band_gap_eV": 0.0, "states_at_fermi_level_per_eV_per_atom": 0.82, "unenhanced_sommerfeld_coefficient_mJ_per_K2_per_mol_of_atoms": 1.94, "density_g_per_cm3": 17.25, "volume_Å3_per_atom": 13.58, "magnetic_order": "antiferromagnetic", "kind_of_order_is_decided_in_this_method": true, "net_moment_μB_per_formula_unit": 0.0, "formation_energy_with_spin_orbit_eV_per_atom": -0.117, "band_gap_with_spin_orbit_eV": 0.0, "states_at_fermi_level_with_spin_orbit_per_eV_per_atom": 0.83, "dimensions_of_bonding": 3, "is_polar": false, "nearest_neighbours_Å": {"Fe–Ir": 2.58, "Ir–Ir": 2.66}, "neighbours": {"Fe1": "8 Ir (4 at 2.58 and 4 at 2.66 Å) and 4 Fe at 2.81 Å [cuboctahedron]", "Fe2": "10 Ir at 2.64 to 2.68 Å and 2 Fe at 2.81 Å [cuboctahedron]", "Ir1": "8 Ir (4 at 2.66 and 4 at 2.70 Å) and 4 Fe at 2.68 Å [cuboctahedron]", "Ir2": "6 Fe (4 at 2.64 and 2 at 2.66 Å) and 6 Ir (2 at 2.66 and 4 at 2.74 Å) [cuboctahedron]", "Ir3": "6 Fe (2 at 2.58, 2 at 2.65 and 2 at 2.67 Å) and 6 Ir (2 at 2.70 and 4 at 2.74 Å) [cuboctahedron]"}, "lowest_mixture_of_other_formulas": [{"formula": "FeIr", "space_group": "Pm-3m", "share_of_atoms": 0.667, "formation_energy_eV_per_atom": -0.2, "structure_is_by_analogy": true}, {"formula": "FeIr7", "space_group": "Fm-3m", "share_of_atoms": 0.333, "formation_energy_eV_per_atom": -0.071, "structure_is_from": "Alexandria"}], "energy_above_that_mixture_meV_per_atom": 42}, "run_times": {"relaxation_and_ground_state": ["The learned potential PET-OMat, first guess at the structure, which DFT may not use (8 atoms): 8 s on 4 vCPUs (Intel Xeon).", "r²SCAN single point, 17 runs: from 9 s (8 atoms, 432 k-points, spin-polarised, light settings) to 3.8 min (16 atoms, 448 k-points, spin-polarised) on 4 vCPUs, summing to 14 min.", "r²SCAN single point, 2 runs (16 atoms, spin-polarised, light settings): 18 s (216 k-points) and 21 s (6×6×6 k-mesh) on 16 vCPUs (Intel Xeon).", "r²SCAN single point (16 atoms, 216 k-points, spin-polarised, light settings): 4 s on one H100 GPU.", "r²SCAN relaxation, 3 runs (spin-polarised, 6 steps): from 26 s (8 atoms, 350 k-points) to 2.3 min (16 atoms, 180 k-points) on 4 vCPUs, summing to 4.4 min.", "r²SCAN relaxation (8 atoms, 784 k-points, spin-polarised, 4 steps): 12 s on 16 vCPUs (AMD EPYC).", "r²SCAN single point (8 atoms, 432 k-points, spin-polarised, light settings): 82 s on 4 vCPUs (Intel Xeon Platinum 8375C).", "r²SCAN single point with band energies (16 atoms, 448 k-points, bands at 282 k-points, spin-polarised): 5 s on one H100 GPU.", "r²SCAN single point with density of states (16 atoms, 100 k-points, 800-point k-mesh for the density of states, spin-polarised): 2.2 min on 4 vCPUs (AMD EPYC 7R13).", "r²SCAN+SOC single point with density of states (16 atoms, 100 k-points, 800-point k-mesh for the density of states): 35 s on one H100 GPU.", "Together these used 1.7 vCPU-hours and 44 s of an H100."]}}